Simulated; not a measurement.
{"formula": "La2S3", "space_group": "Pnma", "property": "relaxed structure and ground state", "method": {"name": "LAK", "program": "VASP 6.6.1", "in_general": "The crystal is relaxed with density functional theory in VASP, a plane-wave PAW code, using LAK, a meta-GGA functional, with spin. DFT starts from a learned potential's guess (PET-MAD or PET-OMat) where that lies near the starting structure, and from the starting structure too where the guess goes far. A few collinear magnetic orders are tried wherever a moment survives, and the relaxation keeps the starting symmetry unless such an order lowers it. All this is at 0 K, for perfectly ordered crystals, without zero-point energy, spin–orbit coupling, a Hubbard U or long-range dispersion forces. VASP gives the energies, forces and stresses, and our own optimiser moves the atoms and the cell, with the stress corrected for the finite cutoff."}, "values": {"volume_Å3_per_atom": 26.22, "density_g_per_cm3": 4.74, "formation_energy_eV_per_atom": -2.498, "band_gap_eV": 1.68, "least_direct_gap_eV": 1.68, "magnetic_order": "none"}, "structure": {"cell": {"a": 7.738, "b": 4.195, "c": 16.156}, "sites": [["La", "4c", 0.1493, 0.25, 0.2043], ["La", "4c", 0.2645, 0.25, 0.9556], ["S", "4c", 0.0144, 0.25, 0.3916], ["S", "4c", 0.1459, 0.25, 0.7805], ["S", "4c", 0.3715, 0.25, 0.5672]], "relaxed_in": "LAK", "starting_structure": "a measured one from the Crystallography Open Database", "before_relaxation": {"space_group": "Pnma", "cell": {"a": 7.66, "b": 4.22, "c": 15.95}, "sites": [["La", "4c", 0.146, 0.25, 0.204], ["La", "4c", 0.265, 0.25, 0.955], ["S", "4c", 0.009, 0.25, 0.391], ["S", "4c", 0.144, 0.25, 0.779], ["S", "4c", 0.371, 0.25, 0.566]]}}, "measured": ["Measured at an unlisted temperature: a = 7.660 Å, b = 4.220 Å and c = 15.950 Å (Materials Research Bulletin 4, 227, 1969; COD 1527122). The relaxed volume is 1.7% larger. In the measured cell, the relaxed fractional coordinates put every atom within 0.05 Å of its measured place."], "notes_on_the_results": {"notes": ["Relaxed La₂S₃: space group Pnma, 20 atoms in the primitive cell, 26.22 Å³ per atom, 4.74 g/cm³", "Neighbours: La1 has 8 S at 2.90 to 3.22 Å. La2 has 7 S at 2.90 to 3.14 Å. S1 has 5 La at 2.90 to 3.22 Å. S2 has 5 La (2 at 2.90, 1 at 2.97 and 2 at 3.11 Å). S3 has 5 La (2 at 2.96 and 3 at 3.06 Å).", "Formation energy: −2.498 eV per atom, from double hcp La (space group P6_3/mmc, antiferromagnetic in LAK, unlike the real metal) and orthorhombic S₈ (space group Fddd).", "Magnetism: no moments survive from a start with parallel spins.", "Band gap (LAK): 1.68 eV, direct, at Γ."]}, "run_times": {"this_calculation": ["VASP, LAK single point (20 atoms, 12 k-points, spin-polarised, light settings): 12 min on 4 vCPUs (AMD EPYC).", "VASP, LAK single point (20 atoms, 40 k-points): 5.8 min on 16 vCPUs (AMD EPYC).", "The learned potential PET-OMat, finite-difference Hessian to precondition DFT's relaxation (20 atoms): 9 s on 4 vCPUs (AMD EPYC).", "VASP, LAK relaxation (20 atoms, 12 k-points, 4 steps): 6.0 min on 16 vCPUs (AMD EPYC).", "VASP, LAK single point with band energies (20 atoms, 16 k-points, bands at 66 k-points): 13 min on 16 vCPUs (AMD EPYC).", "Together these used 7.5 vCPU-hours."]}}